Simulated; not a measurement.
{"material": "IrSn₂ on Si(111)", "family": "metallic compounds on silicon and germanium", "design": {"semiconductor": "Si", "face": "(111)", "contact": "IrSn2"}, "name": "IrSn₂ on Si(111)", "semiconductor": "Si", "semiconductor_face": "(111)", "contact": "IrSn2", "contact_structure": "relaxed from COD 9009019", "contact_space_group": "Fm-3m", "spin": "none, so any magnetic order is left out", "terminating_element": null, "segregated_element": null, "method": "Periodic cells of alternating semiconductor and contact, each with two interfaces and its own orientation of the contact, which takes the strain. The learned potential PET-MAD chose each cell's endings and arrangement. Our DFT code then relaxed all but the semiconductor's middle in r²SCAN (PAW, 480 eV). A barrier joins r²SCAN's Fermi level to the bulk's HSE06 band edges through the electrostatic potential in that middle, with spin–orbit coupling in the valence edge. It and the interface energy are means of the cell's two interfaces. The interface energy is against the bulk semiconductor and the strained contact, whose strain energy is the learned potential's, at the chemical potentials given, which are in the middle of any range that is left free, and against the pure element for any added atoms. That with no reservoir has each cell at the potentials that favour it least, of those that the two crystals allow. A relaxation has settled once its forces are under 0.12 eV/Å and the next step promises under 0.03 eV, or once they are under 0.35 eV/Å and two steps have gained under 0.03 eV.", "check_against_measurements": {"summary": "This method failed its comparison with measurements on such contacts. Against published barriers of 12 compound contacts on Si and Ge, half of them sputtered nitrides and most with one reading, it was 0.30 eV off (root mean square). The difference between two contacts was 0.36 eV off, which is worse than the 0.26 eV of predicting none, and had the right sign in only 7 of 18 pairs that differ by 0.2 eV or more. Three of the nitrides, including the worst miss, had an amorphous layer at the interface, which the calculation lacks, but it fails without them too. SiGe and interface energies are unchecked. So these values are this method's, and aren't known to be a real contact's.", "properties": {}}, "notes": ["with one cell, the barrier is that of the arrangement found, and another search could give a different one", "every interface is clean and at 0 K; the search lets the outer 3 to 4 Å of each crystal mix, which for a reactive metal can take up most or all of the contact, as that may be only 11 Å thick", "the search is short and can miss the lowest arrangement, and the barriers have no image lowering or band bending", "the k-mesh is shifted to leave out the zone's centre, so states at a band's very edge aren't sampled; a negative barrier means that the Fermi level lies in the band, and its size is rough", "VASP supplied the band edges' small steps from the k-mesh to the true extrema, and the spin–orbit shift"], "electron_barrier_eV": 0.74, "hole_barrier_eV": 0.38, "hse06_band_gap_eV": 1.12, "interface_energy_J_per_m2": 0.38, "interface_energy_with_no_reservoir_J_per_m2": 0.78, "values_are": "means over the cells", "cells_without_a_result": 0, "barrier_standard_error_eV": 0.14, "barrier_standard_error_is": "from the 0.14 eV by which such a contact's cells usually scatter", "chemical_potentials_against_the_elements_eV": {"Si": 0.0, "Ir": -0.57, "Sn": -0.29}, "cells": [{"contact_face": "(111)", "contact_strains_percent": [-1.3, -1.3], "area_angstrom2": 51.3, "formula": "Ir13Si58Sn17", "electron_barrier_eV": 0.74, "hole_barrier_eV": 0.38, "interface_energy_J_per_m2": 0.38, "rough_electron_barriers_at_the_semiconductors_upper_and_lower_faces_from_the_field_in_its_middle_eV": [0.82, 0.67], "depth_of_the_deepest_atom_whose_bonding_differs_from_the_bulks_angstrom": 6.3, "k_mesh": [4, 4, 1], "largest_force_eV_per_angstrom": 0.108, "relaxation_settled": true, "thickest_mixed_layer_angstrom": 1.5, "contact_atoms": 30, "contact_atoms_over_3.6_angstrom_from_the_semiconductors": 14, "structure_from_the_learned_potential": {"lattice_angstrom": [[7.693, 0.0, 0.0], [-3.846, 6.662, 0.0], [0.38, 0.381, 34.252]], "species": ["Sn", "Sn", "Sn", "Sn", "Sn", "Sn", "Ir", "Ir", "Ir", "Si", "Si", "Si", "Si", "Ir", "Si", "Si", "Si", "Si", "Si", "Si", "Si", "Si", "Si", "Si", "Si", "Si", "Si", "Si", "Si", "Si", "Si", "Si", "Si", "Si", "Si", "Si", "Si", "Si", "Si", "Si", "Si", "Si", "Si", "Si", "Si", "Si", "Si", "Si", "Si", "Si", "Si", "Si", "Si", "Si", "Si", "Si", "Si", "Si", "Si", "Si", "Si", "Si", "Si", "Si", "Si", "Si", "Si", "Ir", "Ir", "Ir", "Sn", "Sn", "Si", "Sn", "Sn", "Sn", "Ir", "Ir", "Ir", "Sn", "Sn", "Sn", "Sn", "Sn", "Sn", "Ir", "Ir", "Ir"], "cartesian_positions_angstrom": [[-1.608, 5.83, -15.503], [2.182, 3.646, -15.394], [6.151, 1.424, -15.381], [4.793, 3.684, -13.68], [0.806, 6.064, -13.587], [1.138, 1.225, -13.468], [2.168, 3.651, -12.598], [6.187, 1.46, -12.498], [-1.5, 5.605, -12.363], [-0.224, 3.623, -12.161], [2.886, 5.741, -11.888], [4.076, 2.432, -11.408], [3.017, 0.384, -10.561], [0.517, 0.225, -10.585], [5.098, 4.513, -10.523], [1.598, 2.618, -10.499], [-0.822, 2.186, -10.32], [-1.812, 3.372, -8.387], [3.812, 0.044, -8.313], [3.882, 6.661, -8.289], [1.941, 3.293, -8.253], [5.77, 1.109, -7.494], [3.868, 4.426, -7.492], [0.052, 4.486, -7.487], [1.914, 1.098, -7.397], [1.923, 1.11, -5.104], [0.0, 4.442, -5.104], [5.77, 1.11, -5.104], [3.846, 4.442, -5.104], [3.846, 2.221, -4.318], [1.923, 5.552, -4.318], [0.0, 2.221, -4.318], [-1.923, 5.552, -4.318], [3.846, 2.221, -1.963], [1.923, 5.552, -1.963], [0.0, 2.221, -1.963], [-1.923, 5.552, -1.963], [-1.923, 3.331, -1.178], [-3.846, 6.662, -1.178], [1.923, 3.331, -1.178], [0.0, 6.662, -1.178], [-1.923, 3.331, 1.178], [-3.846, 6.662, 1.178], [1.923, 3.331, 1.178], [0.0, 6.662, 1.178], [0.0, 4.442, 1.963], [1.923, 1.11, 1.963], [3.846, 4.442, 1.963], [5.77, 1.11, 1.963], [0.0, 4.442, 4.318], [1.923, 1.11, 4.318], [3.846, 4.442, 4.318], [5.77, 1.11, 4.318], [1.923, 5.552, 5.104], [3.846, 2.221, 5.104], [-1.923, 5.552, 5.104], [0.0, 2.221, 5.104], [3.854, 2.094, 7.444], [0.042, 2.209, 7.435], [1.764, 5.468, 7.451], [-0.236, 6.524, 8.177], [2.018, 3.286, 8.306], [7.352, 0.102, 8.408], [5.787, 2.911, 8.553], [-2.248, 5.33, 8.562], [1.345, 6.176, 10.179], [1.355, 1.771, 10.284], [6.648, 1.422, 10.42], [-1.199, 6.407, 10.495], [2.356, 4.043, 10.641], [4.077, 2.022, 11.344], [-0.262, 3.966, 11.358], [3.936, 6.012, 11.457], [6.503, 1.713, 13.236], [-1.2, 6.302, 13.199], [2.564, 4.007, 13.299], [3.937, 6.195, 14.03], [3.94, 1.812, 14.172], [0.012, 3.998, 14.15], [1.348, 1.766, 15.128], [5.185, 4.024, 15.11], [1.332, 6.222, 15.126], [3.883, 6.22, 16.886], [3.914, 1.813, 16.934], [0.07, 3.99, 16.915], [1.352, 1.771, 17.916], [5.177, 4.002, 17.884], [1.344, 6.261, 17.91]]}, "structure_relaxed_in_r2scan": {"lattice_angstrom": [[7.693, 0.0, 0.0], [-3.846, 6.662, 0.0], [0.36, 0.183, 34.171]], "species": ["Sn", "Sn", "Sn", "Sn", "Sn", "Sn", "Ir", "Ir", "Ir", "Si", "Si", "Si", "Si", "Ir", "Si", "Si", "Si", "Si", "Si", "Si", "Si", "Si", "Si", "Si", "Si", "Si", "Si", "Si", "Si", "Si", "Si", "Si", "Si", "Si", "Si", "Si", "Si", "Si", "Si", "Si", "Si", "Si", "Si", "Si", "Si", "Si", "Si", "Si", "Si", "Si", "Si", "Si", "Si", "Si", "Si", "Si", "Si", "Si", "Si", "Si", "Si", "Si", "Si", "Si", "Si", "Si", "Si", "Ir", "Ir", "Ir", "Sn", "Sn", "Si", "Sn", "Sn", "Sn", "Ir", "Ir", "Ir", "Sn", "Sn", "Sn", "Sn", "Sn", "Sn", "Ir", "Ir", "Ir"], "cartesian_positions_angstrom": [[-1.7, 5.985, -15.478], [2.123, 3.797, -15.366], [6.094, 1.578, -15.422], [4.752, 3.81, -13.734], [0.789, 6.244, -13.686], [1.071, 1.504, -13.463], [2.191, 3.918, -12.457], [6.098, 1.692, -12.478], [-1.545, 5.815, -12.494], [-0.249, 3.888, -12.094], [2.502, 6.102, -11.67], [4.02, 2.435, -11.421], [2.916, 0.427, -10.567], [0.465, 0.487, -10.629], [4.508, 4.764, -11.074], [1.514, 2.776, -10.475], [-0.921, 2.445, -10.31], [-1.826, 3.165, -8.236], [3.792, -0.028, -8.336], [3.933, 6.66, -8.33], [1.964, 3.303, -8.22], [5.787, 0.963, -7.457], [3.929, 4.42, -7.546], [0.019, 4.41, -7.474], [1.936, 1.094, -7.399], [1.923, 1.11, -5.104], [0.0, 4.442, -5.104], [5.77, 1.11, -5.104], [3.846, 4.442, -5.104], [3.846, 2.221, -4.318], [1.923, 5.552, -4.318], [0.0, 2.221, -4.318], [-1.923, 5.552, -4.318], [3.846, 2.221, -1.963], [1.923, 5.552, -1.963], [0.0, 2.221, -1.963], [-1.923, 5.552, -1.963], [-1.923, 3.331, -1.178], [-3.846, 6.662, -1.178], [1.923, 3.331, -1.178], [0.0, 6.662, -1.178], [-1.923, 3.331, 1.178], [-3.846, 6.662, 1.178], [1.923, 3.331, 1.178], [0.0, 6.662, 1.178], [0.0, 4.442, 1.963], [1.923, 1.11, 1.963], [3.846, 4.442, 1.963], [5.77, 1.11, 1.963], [0.0, 4.442, 4.318], [1.923, 1.11, 4.318], [3.846, 4.442, 4.318], [5.77, 1.11, 4.318], [1.923, 5.552, 5.104], [3.846, 2.221, 5.104], [-1.923, 5.552, 5.104], [0.0, 2.221, 5.104], [3.651, 1.863, 7.377], [-0.177, 2.141, 7.44], [1.419, 5.406, 7.376], [-0.807, 6.231, 7.716], [1.865, 3.196, 8.183], [7.057, 0.01, 8.367], [5.509, 2.714, 8.616], [-3.159, 4.871, 9.326], [1.194, 6.051, 9.954], [1.235, 1.615, 10.036], [6.497, 1.304, 10.43], [-1.284, 6.214, 10.167], [2.399, 3.963, 10.463], [3.89, 1.779, 11.281], [-0.296, 3.824, 11.225], [3.626, 5.954, 11.49], [6.36, 1.663, 13.16], [-1.349, 6.18, 12.979], [2.428, 3.878, 13.156], [3.785, 6.085, 13.913], [3.782, 1.7, 14.072], [-0.125, 3.905, 14.03], [1.212, 1.651, 15.027], [5.04, 3.92, 15.012], [1.184, 6.12, 14.996], [3.795, 6.176, 16.814], [3.82, 1.751, 16.834], [-0.024, 3.959, 16.813], [1.278, 1.746, 17.858], [5.073, 3.95, 17.782], [1.238, 6.197, 17.806]]}}], "notes_on_the_results": {"notes": ["the search could add or remove atoms at the chemical potentials given, as if from a reservoir, and the interface energy includes what that gained; had the two crystals been their only source, with pure elements left over, the same cells would give 0.78 J/m², or less if those elements reacted in turn"]}, "run_times": ["structure search with the learned potential PET-MAD, 2 runs (88 to 127 atoms): 513 to 599 s each on 16 vCPUs (AMD EPYC).", "r²SCAN relaxation in our DFT code (88 atoms): 85 s on 16 vCPUs (AMD EPYC).", "r²SCAN single point in our DFT code (88 atoms): 242 s on 16 vCPUs (Intel Xeon)."]}